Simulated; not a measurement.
{"reaction": "CF3Cl → CF2Cl + F", "what": "Loss of F from chlorotrifluoromethane as a radical, in the gas", "about": "Each species is calculated as one uncharged molecule in vacuum, in its lowest form found, whatever its form in a real solid, liquid or vapour. Molecules are chosen to fill series, and some have never been made.", "series": ["Loss of F from MF3Cl as a radical, in the gas", "Loss of F from CF3Z as a radical, in the gas", "Loss of F from CFₙCl₄₋ₙ as a radical, in the gas"], "method": {"program": "The DFT code, in Gaussian basis sets, with all electrons and scalar relativity (X2C).", "structures": "Shapes, conformers and spins were searched with the learned potential OrbMol-v2. The lowest few of each spin were then relaxed in PBE0-D3(BJ), which also gave the harmonic vibrations. That used x2c-TZVPPall on C and H, and the energies' basis on other atoms.", "energies": "Single points on those structures, each with a search for lower electronic states, in x2c-TZVPPall (quadruple zeta from K on) with added diffuse functions, and with no counterpoise correction. Open shells are unrestricted, and so is a singlet where that lowers it. Each species has the spin that is lowest in ωB97M-V, which is the main method. ωB97M(2) is a double hybrid.", "CCSD(T)": "On restricted Hartree–Fock orbitals, in x2c-TZVPPall, plus MP2's change on going to x2c-QZVPPall with added diffuse functions. Hf to Hg instead have cc-pwCVTZ-PP and cc-pwCVQZ-PP, with core potentials. The valence is correlated, with any shells just under it, and the rest is frozen. It isn't extrapolated to a complete basis.", "thermal_terms": "An ideal gas at 1 bar, of rigid rotors with PBE0-D3(BJ)'s unscaled harmonic vibrations. The entropy of modes under about 100 cm⁻¹ is damped by Grimme's formula. Only one conformer counts, so entropies and free energies of floppy molecules are rough. All the methods share these terms, and the spin–orbit shift.", "charges_and_bond_orders": "Intrinsic charges and spin populations come from the DFT code's own form of intrinsic atomic orbitals, and bond orders are Wiberg–Mayer indices in similar orbitals.", "spin_orbit_coupling": "Only degenerate radicals' first-order lowering is counted, from their PBE0 orbitals, or for a free atom from the DFT code's built-in PBE atom."}, "check_against_measurements": "On 36 measured main-group bond enthalpies (nearly all to H, halogens or alkyls, and none of them to Ga or In), ωB97M-V is off by a mean of 10 kJ/mol (3.1%), and passes the marks that were set beforehand. Its changes between like molecules are 18% off, and 40 of the 40 clear ones have the right sign. The other methods' mean errors are PBE0-D3(BJ) 4.7% on 39, r²SCAN-D4 5.4% on 39, ωB97M(2) 3.3%, CCSD(T) 3.3% on 38. Cases that the two ωB97M functionals were probably fitted to don't count for those.", "check_of_the_search": "Of 139 random reactions that were searched again, with 2.5 times the effort and other random starts, 0 of 263 species and 2 of 32 saddles came out over 4 kJ/mol lower. The largest fall in a barrier was 41 kJ/mol (13%). The reaction enthalpies moved by a mean of 0.1 kJ/mol (0.04%). That leaves out 1 whose repeat hadn't ended.", "products_less_reactants": {"enthalpy_at_298_K_kJ_per_mol": {"ωB97M-V": 514.9, "PBE0-D3(BJ)": 495.1, "r²SCAN-D4": 495.6, "ωB97M(2)": 510.4, "CCSD(T)": 509.7}, "agreement": "The 5 values agree on its sign. They span 20 kJ/mol, or 4% of ωB97M-V's.", "its_parts_kJ_per_mol": {"ωB97M-V electronic energy": 523.8, "spin–orbit shift": -1.7, "PBE0-D3(BJ) zero-point energy": -12.3, "heating to 298 K": 5.0}, "PBE0-D3(BJ)_entropy_at_298_K_J_per_mol_K": 159, "ωB97M-V_Gibbs_energy_at_1_bar_kJ_per_mol": {"298 K": 467, "500 K": 435, "700 K": 402}, "D3(BJ)_dispersion's_part_of_PBE0's_value_kJ_per_mol": 1.6}, "the_broken_bond_in_PBE0-D3(BJ)": {"ligand": "F", "distances_Å": {"C–F": 1.322}, "bond_order": 0.92, "relaxed_force_constant_N_per_m": 582, "ligand's_intrinsic_charge_e": -0.28, "ligand's_Bader_charge_e": -0.64, "electronic_energy_to_part_the_unrelaxed_fragments_kJ_per_mol": 511, "their_relaxation_afterwards_kJ_per_mol": {"the rest": -7, "the ligand": 0}}, "ceilings_on_the_rate": {"method": "A rough ceiling, as no path was searched: the equilibrium constant, times the rate at which the two products would rejoin if every collision of hard spheres 5 Å across did so, and at most kT/h. A barrier to rejoining, a change of spin or the need to line up makes the real rate lower, perhaps by powers of ten. It's the forward rate alone, in the high-pressure limit, so a small molecule at a reactor's pressure can be far slower, and a surface far faster. The rates aren't checked against measurements, and an error of 10 kJ/mol changes one 8-fold at 300 °C. The methods share their entropies, whose error can be tenfold too, and isn't in the spread.", "200 °C": {"log10_of_the_rate_per_s": {"ωB97M-V": -38.5, "PBE0-D3(BJ)": -36.3, "r²SCAN-D4": -36.4, "ωB97M(2)": -38.0, "CCSD(T)": -37.9}, "spread_across_methods_in_powers_of_ten": 2.2, "in_ωB97M-V": {"set_by": "the products' parting", "ΔH_kJ_per_mol": 516, "log10_of_the_prefactor_of_exp(−ΔH/RT)_per_s": 18.5}}, "300 °C": {"log10_of_the_rate_per_s": {"ωB97M-V": -28.6, "PBE0-D3(BJ)": -26.8, "r²SCAN-D4": -26.8, "ωB97M(2)": -28.2, "CCSD(T)": -28.1}, "spread_across_methods_in_powers_of_ten": 1.8, "in_ωB97M-V": {"set_by": "the products' parting", "ΔH_kJ_per_mol": 517, "log10_of_the_prefactor_of_exp(−ΔH/RT)_per_s": 18.5}}, "400 °C": {"log10_of_the_rate_per_s": {"ωB97M-V": -21.6, "PBE0-D3(BJ)": -20.1, "r²SCAN-D4": -20.1, "ωB97M(2)": -21.3, "CCSD(T)": -21.2}, "spread_across_methods_in_powers_of_ten": 1.5, "in_ωB97M-V": {"set_by": "the products' parting", "ΔH_kJ_per_mol": 517, "log10_of_the_prefactor_of_exp(−ΔH/RT)_per_s": 18.5}}}, "species": [{"species": "CF3Cl", "name": "chlorotrifluoromethane", "formula": "CClF3", "spin": "singlet", "starts_relaxed": {"by the learned potential": 16, "by DFT, until clearly higher": 3}, "in_PBE0-D3(BJ)": {"bonds_to_the_centre": [{"ligand": "F", "count": 3, "distances_Å": {"C–F": 1.322}, "bond_order": 0.92, "relaxed_force_constant_N_per_m": 582, "ligand's_intrinsic_charge_e": -0.28}, {"ligand": "Cl", "count": 1, "distances_Å": {"C–Cl": 1.755}, "bond_order": 1.0, "relaxed_force_constant_N_per_m": 315, "ligand's_intrinsic_charge_e": -0.04}], "angles_degrees": {"Cl–C–F": [110], "F–C–F": [109]}, "centre's_charge_e": {"intrinsic": 0.87, "Bader": 2.08}, "dipole_moment_D": 0.37, "highest_filled_level_eV": -10.08, "orbital_gap_eV": 9.79, "zero_point_energy_kJ_per_mol": 39.8, "entropy_at_298_K_J_per_mol_K": 285, "strongest_harmonic_infrared_bands_[cm⁻¹,km/mol]": [[564, 3], [793, 40], [1107, 475], [1232, 575]], "atoms_Å": "C 0.000 0.000 0.000; F -0.653 -1.146 -0.093; F -0.870 0.992 -0.088; F 0.590 0.057 1.182; Cl 1.194 0.125 -1.281"}}, {"species": "CF2Cl", "name": "chlorodifluorocarbon", "formula": "CClF2", "spin": "doublet", "⟨S²⟩_in_ωB97M-V": 0.752, "starts_relaxed": {"by the learned potential": 16, "by DFT, until clearly higher": 3}, "in_PBE0-D3(BJ)": {"bonds_to_the_centre": [{"ligand": "F", "count": 2, "distances_Å": {"C–F": 1.315}, "bond_order": 1.0, "relaxed_force_constant_N_per_m": 623, "ligand's_intrinsic_charge_e": -0.25}, {"ligand": "Cl", "count": 1, "distances_Å": {"C–Cl": 1.719}, "bond_order": 1.12, "relaxed_force_constant_N_per_m": 321, "ligand's_intrinsic_charge_e": 0.01}], "angles_degrees": {"Cl–C–F": [114], "F–C–F": [111]}, "centre's_charge_e": {"intrinsic": 0.49, "Bader": 1.44}, "centre's_intrinsic_spin_population": 0.76, "dipole_moment_D": 0.38, "highest_filled_level_eV": -7.37, "orbital_gap_eV": 4.96, "zero_point_energy_kJ_per_mol": 27.5, "entropy_at_298_K_J_per_mol_K": 286, "strongest_harmonic_infrared_bands_[cm⁻¹,km/mol]": [[603, 4], [770, 68], [1185, 339], [1249, 262]], "atoms_Å": "C 0.000 0.000 0.000; F -1.181 -0.550 0.181; F 0.537 0.328 1.155; Cl 0.017 1.262 -1.167"}}, {"species": "F", "name": "fluorine atom", "formula": "F", "smiles": "[F]", "spin": "doublet", "⟨S²⟩_in_ωB97M-V": 0.752}], "run_times": ["search over shapes, conformers and spins, with the learned potential OrbMol-v2, 2 runs (4 to 5 atoms): 14 to 20 s each on 4 vCPUs (AMD EPYC).", "PBE0-D3(BJ) relaxations and vibrations, in the DFT code, 3 runs (1 to 5 atoms): 4 to 58 s each on 4 vCPUs (AMD EPYC).", "single points in four functionals, with PBE0's charges and bond orders, in the DFT code, 3 runs (1 to 5 atoms): 3 to 22 s each on 4 vCPUs (AMD EPYC).", "CCSD(T) in a triple-zeta basis, and MP2 in a quadruple-zeta one, in the DFT code (5 atoms): 9 s on 8 vCPUs (AMD EPYC).", "CCSD(T) in a triple-zeta basis, and MP2 in a quadruple-zeta one, in the DFT code, 2 runs (1 to 4 atoms): 4 to 25 s each on 4 vCPUs (AMD EPYC).", "PBE0-D3(BJ) single points of the two unrelaxed fragments, in the DFT code (4 atoms): 6 s on 4 vCPUs (AMD EPYC)."]}